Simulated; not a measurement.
{"formula": "Na4Ag3Br8", "space_group": "C2/m", "property": "band gap", "method": {"name": "HSE06, without phonons or spin–orbit coupling", "program": "dft", "known_error": "In our tests HSE06 left no gap in two magnets that are measured to have one of about 1 eV or more."}, "notes": ["The calculation keeps the crystal's symmetry, so it could miss a gap that needs orbitals or charges to order, or atoms to pair.", "The remaining notes are on the crystal's structure and ground state.", "Without a U, r²SCAN+rVV10 can turn an insulating oxide or halide with moments into a metal.", "r²SCAN+rVV10 can give a metal moments that are too large, or that the real one lacks, and can choose the wrong order."], "caution": "The crystal's structure or ground state is in some doubt; see the notes after the results.", "structure": {"cell": {"a": 11.24, "b": 11.495, "c": 8.053, "beta": 133.76}, "sites": [["Na", "2a", 0, 0, 0], ["Na", "2d", 0, 0.5, 0.5], ["Na", "4e", 0.25, 0.25, 0], ["Ag", "2b", 0, 0.5, 0], ["Ag", "4f", 0.25, 0.25, 0.5], ["Br", "4g", 0, 0.2481, 0], ["Br", "4h", 0, 0.2473, 0.5], ["Br", "4i", 0.2463, 0, 0.5052], ["Br", "4i", 0.2612, 0, 0.0046]], "relaxed_in": "r²SCAN+rVV10", "starting_structure": "a calculated one from the Alexandria database"}, "values": {"band_gap_eV": 0.0, "sizes_of_the_largest_moments_within_atomic_spheres_μB": {"Ag": 0.11}}, "ground_state": {"method": "r²SCAN+rVV10", "program": "dft", "energy_above_hull_meV_per_atom": 31, "band_gap_eV": 0.0, "magnetic_order": "ferromagnetic", "kind_of_order_is_decided_in_this_method": false}, "notes_on_the_results": {"notes": ["Neither spin has a gap at the Fermi level in HSE06.", "The remaining notes are on the crystal's structure and ground state.", "The magnetic order is undecided, since the lowest states are too close to rank with confidence."]}, "run_times": {"this_property": ["HSE06 single point with band energies (15 atoms, 48 k-points, bands at 8 k-points, spin-polarised): 2.0 min on 16 vCPUs (Intel Xeon).", "PBEsol+U single point (15 atoms, 8 k-points, spin-polarised): 8 s on 4 vCPUs (AMD EPYC).", "HSE06 single point (15 atoms, 48 k-points, spin-polarised): 74 s on 16 vCPUs (Intel Xeon).", "Together these used 53 vCPU-minutes."]}}